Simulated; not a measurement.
{"formula": "Nb4Zn", "space_group": "C2/m", "property": "optical response and colour of a metal", "method": {"name": "r²SCAN", "program": "dft", "known_error": "In our tests on 21 metals, its reflectance near 633 nm missed the measured one by 4 percentage points in the median, but by 19 to 28 in copper, TiN and AuAl₂, and in an earlier test by 38 in VN."}, "notes": ["The spectrum is that of independent particles, without local fields or spin–orbit coupling. The free electrons' damping isn't calculated, but taken as 0.1 eV. The transitions between bands are smeared by 0.1 eV, and their lifetimes, which would smooth peaks and dips, are left out.", "A reflectance is a flat surface's at normal incidence, and the colour is that of its mirror reflection in daylight. They and ε are means over polarisations. The film is free-standing and has that mean ε, and the sunlight is AM1.5G. The sphere is far smaller than the wavelength, and a value for a range is a mean over photon energy.", "The lowest plasmon is taken as the first energy at which ε₁ rises through zero with an ε₂ under 2, or under 5 if that zero is sharp. The strongest peak of energy loss can lie far higher. Over 8 eV ε₁ often grazes zero, so the plasmon can be many eV wide, and another zero could have counted. Its energy hasn't been tested against measurement."], "values": {"unscreened_plasma_energy_of_free_electrons_eV": 4.71, "least_unscreened_plasma_energy_over_polarisations_eV": 4.18, "polarisation_of_plasmon_and_onset": "in the direction in which the crystal conducts best", "lowest_plasmon_eV": 19.48, "interband_onset_eV": null, "reflectance_percent": {"450 nm": 56, "550 nm": 62, "633 nm": 65, "650 nm": 65}, "permittivity_at_633_nm": {"ε1": -8.5, "ε2": 26}, "interband_ε2": {"0.5 eV": 137, "0.75 eV": 82, "1 eV": 55, "1.25 eV": 41, "1.5 eV": 36, "2 eV": 25, "3 eV": 19, "5 eV": 14}, "plasmonic_quality_−ε1/ε2_at_633_nm": 0.33, "colour_CIELAB": {"L*": 83, "a*": -1, "b*": 5, "C*": 5}, "sunlight_absorbed_by_an_opaque_piece_percent": 32, "daylight_through_a_10_nm_film_percent": 17, "width_of_hyperbolic_range_eV": 0.0, "absorption_of_a_small_sphere_in_water_um2_per_um3": {"400 to 700 nm": 13, "700 to 1350 nm": 3.3}, "mean_interband_ε2_from_800_to_2500_nm": 64}, "structure": {"cell": {"a": 13.612, "b": 4.718, "c": 2.726, "beta": 97.06}, "sites": [["Nb", "4i", 0.2021, 0, 0.8157], ["Nb", "4i", 0.4015, 0, 0.5961], ["Zn", "2a", 0, 0, 0]], "relaxed_in": "r²SCAN", "starting_structure": "a calculated one from the Alexandria database"}, "ground_state": {"method": "r²SCAN", "program": "dft", "energy_above_hull_meV_per_atom": 100, "magnetic_order": "none"}, "notes_on_the_results": {"notes": ["The free electrons' plasma energy is 4.71 eV (5.6 along c, 4.2 perpendicular to the bc plane and 4.2 along b). The plasmon is given for light polarised in the direction in which the crystal conducts best. With the transitions between bands, the lowest plasmon lies at 19.48 eV, where that polarisation's ε₁ rises through zero and ε₂, with the free electrons' part, is 0.48.", "For light polarised in the direction in which the crystal conducts best, the ε₂ of the transitions between bands is already over 1 at 0.3 eV, the lowest energy that is looked at, so no onset is given. A clear window, in which it stays under 1 just above the plasmon, is looked for only where the plasmon lies under 5 eV.", "At 633 nm, depending on the polarisation, the reflectance runs from 62 to 67%, a contrast of 4 points by the unrounded values.", "The absorption of a small sphere of it in water has no strong, clear peak between 0.5 and 5 eV, but rises to 40 μm² per μm³ by 5 eV. The sphere's plasmon needs ε₁ near −3.5 and a small ε₂."]}, "run_times": {"this_property": ["r²SCAN single point with independent-particle optics (5 atoms, 720 k-points, 360-point k-mesh for the optics, 80 bands, k·p interpolation between the k-points): 1.8 min on 4 vCPUs (Intel Xeon)."]}}